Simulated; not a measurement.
{"formula": "KNaTeO3·3H2O", "space_group": "P31c", "property": "infrared spectrum", "method": {"name": "r²SCAN, from the harmonic vibrations at Γ and the Born charges", "program": "dft", "known_error": "In our tests of r²SCAN on 200 measured infrared and Raman lines of 41 crystals, half of the frequencies were within 1.6% and nine in ten within 7%, soft ones worst, but no intensity was compared with a measurement."}, "notes": ["By symmetry, the optical modes are 14A1 + 29E, seen in both Raman and infrared spectra; and 15A2, seen in neither.", "Only a few kinds of bond are examined in naming a mode's motion, so it may also stretch others.", "The lines are at their harmonic, transverse frequencies. Stability away from Γ wasn't calculated. Intensities are areas, averaged over directions and for a mole of the formula as it's written. A relative one has the largest as 100, and is null where symmetry forbids the line. Brackets give the direction of the field that is absorbed. Only the main shares of the kinetic energy are given.", "Harmonic stretches of bonds to H lie several per cent above the real ones.", "The values leave out spin–orbit coupling.", "The remaining notes are on the crystal's structure and ground state.", "The gap in r²SCAN is typically 20 to 30% too narrow, by our tests."], "caution": "Some of these results are doubtful; see the notes after them.", "values": {"infrared_active_lines": 43, "strongest_line_cm-1": 3375, "its_intensity_km_per_mol": 3031, "total_intensity_km_per_mol": 14271, "highest_polar_longitudinal_frequency_cm-1": 3428, "lines": [{"frequency_cm-1": 58, "symmetry": "E (⊥ c)", "relative_intensity": 0, "raman_active": true, "kinetic_energy": "Te 70%, O 24%", "motion": "shifts TeO₃ groups"}, {"frequency_cm-1": 86, "symmetry": "E (⊥ c)", "relative_intensity": 2, "raman_active": true, "kinetic_energy": "K 53%, O 35%"}, {"frequency_cm-1": 93, "symmetry": "A1 (∥ c)", "relative_intensity": 0, "raman_active": true, "kinetic_energy": "O 90%"}, {"frequency_cm-1": 103, "symmetry": "A2", "relative_intensity": null, "raman_active": false, "kinetic_energy": "Te 75%, O 23%", "motion": "shifts TeO₃ groups"}, {"frequency_cm-1": 104, "symmetry": "E (⊥ c)", "relative_intensity": 0, "raman_active": true, "kinetic_energy": "K 54%, O 34%"}, {"frequency_cm-1": 110, "symmetry": "A1 (∥ c)", "relative_intensity": 1, "raman_active": true, "kinetic_energy": "K 70%, Te 16%"}, {"frequency_cm-1": 120, "symmetry": "A2", "relative_intensity": null, "raman_active": false, "kinetic_energy": "O 65%, K 30%"}, {"frequency_cm-1": 124, "symmetry": "E (⊥ c)", "relative_intensity": 0, "raman_active": true, "kinetic_energy": "O 62%, K 30%"}, {"frequency_cm-1": 131, "symmetry": "A2", "relative_intensity": null, "raman_active": false, "kinetic_energy": "K 62%, O 36%"}, {"frequency_cm-1": 134, "symmetry": "E (⊥ c)", "relative_intensity": 0, "raman_active": true, "kinetic_energy": "O 52%, Na 22%"}, {"frequency_cm-1": 141, "symmetry": "E (⊥ c)", "relative_intensity": 0, "raman_active": true, "kinetic_energy": "O 71%"}, {"frequency_cm-1": 158, "symmetry": "A1 (∥ c)", "relative_intensity": 1, "raman_active": true, "kinetic_energy": "Na 74%"}, {"frequency_cm-1": 159, "symmetry": "E (⊥ c)", "relative_intensity": 2, "raman_active": true, "kinetic_energy": "O 65%, K 28%"}, {"frequency_cm-1": 173, "symmetry": "A2", "relative_intensity": null, "raman_active": false, "kinetic_energy": "Na 58%, O 36%"}, {"frequency_cm-1": 174, "symmetry": "E (⊥ c)", "relative_intensity": 0, "raman_active": true, "kinetic_energy": "O 57%, Na 39%", "motion": "shifts H₂O groups"}, {"frequency_cm-1": 188, "symmetry": "A2", "relative_intensity": null, "raman_active": false, "kinetic_energy": "O 79%, Na 17%"}, {"frequency_cm-1": 190, "symmetry": "E (⊥ c)", "relative_intensity": 5, "raman_active": true, "kinetic_energy": "O 56%, Na 43%"}, {"frequency_cm-1": 202, "symmetry": "A1 (∥ c)", "relative_intensity": 0, "raman_active": true, "kinetic_energy": "O 91%", "motion": "shifts H₂O groups"}, {"frequency_cm-1": 207, "symmetry": "E (⊥ c)", "relative_intensity": 0, "raman_active": true, "kinetic_energy": "O 86%", "motion": "shifts H₂O groups"}, {"frequency_cm-1": 211, "symmetry": "A1 (∥ c)", "relative_intensity": 0, "raman_active": true, "kinetic_energy": "O 89%", "motion": "shifts H₂O groups"}, {"frequency_cm-1": 215, "symmetry": "A2", "relative_intensity": null, "raman_active": false, "kinetic_energy": "O 80%", "motion": "shifts H₂O groups"}, {"frequency_cm-1": 224, "symmetry": "E (⊥ c)", "relative_intensity": 0, "raman_active": true, "kinetic_energy": "O 57%, Na 27%", "motion": "shifts H₂O groups"}, {"frequency_cm-1": 257, "symmetry": "E (⊥ c)", "relative_intensity": 2, "raman_active": true, "kinetic_energy": "O 78%, Na 16%"}, {"frequency_cm-1": 266, "symmetry": "E (⊥ c)", "relative_intensity": 0, "raman_active": true, "kinetic_energy": "O 87%"}, {"frequency_cm-1": 288, "symmetry": "A2", "relative_intensity": null, "raman_active": false, "kinetic_energy": "O 75%", "motion": "shifts H₂O groups"}, {"frequency_cm-1": 300, "symmetry": "A1 (∥ c)", "relative_intensity": 2, "raman_active": true, "kinetic_energy": "O 65%, Na 17%", "motion": "shifts H₂O groups"}, {"frequency_cm-1": 323, "symmetry": "E (⊥ c)", "relative_intensity": 1, "raman_active": true, "kinetic_energy": "O 90%", "motion": "bends TeO₃ groups"}, {"frequency_cm-1": 326, "symmetry": "E (⊥ c)", "relative_intensity": 2, "raman_active": true, "kinetic_energy": "O 90%", "motion": "bends TeO₃ groups"}, {"frequency_cm-1": 344, "symmetry": "A1 (∥ c)", "relative_intensity": 6, "raman_active": true, "kinetic_energy": "O 92%", "motion": "bends TeO₃ groups"}, {"frequency_cm-1": 379, "symmetry": "A2", "relative_intensity": null, "raman_active": false, "kinetic_energy": "O 89%", "motion": "bends TeO₃ groups"}, {"frequency_cm-1": 606, "symmetry": "A1 (∥ c)", "relative_intensity": 0, "raman_active": true, "kinetic_energy": "H 97%", "motion": "turns H₂O groups"}, {"frequency_cm-1": 610, "symmetry": "A2", "relative_intensity": null, "raman_active": false, "kinetic_energy": "H 98%", "motion": "turns H₂O groups"}, {"frequency_cm-1": 632, "symmetry": "E (⊥ c)", "relative_intensity": 0, "raman_active": true, "kinetic_energy": "H 56%, O 38%", "motion": "turns H₂O groups"}, {"frequency_cm-1": 648, "symmetry": "E (⊥ c)", "relative_intensity": 7, "raman_active": true, "kinetic_energy": "H 59%, O 34%", "motion": "turns H₂O groups"}, {"frequency_cm-1": 698, "symmetry": "E (⊥ c)", "relative_intensity": 38, "raman_active": true, "kinetic_energy": "O 49%, H 45%"}, {"frequency_cm-1": 714, "symmetry": "A1 (∥ c)", "relative_intensity": 2, "raman_active": true, "kinetic_energy": "H 92%", "motion": "turns H₂O groups"}, {"frequency_cm-1": 715, "symmetry": "E (⊥ c)", "relative_intensity": 1, "raman_active": true, "kinetic_energy": "H 48%, O 46%"}, {"frequency_cm-1": 716, "symmetry": "A2", "relative_intensity": null, "raman_active": false, "kinetic_energy": "H 91%", "motion": "turns H₂O groups"}, {"frequency_cm-1": 758, "symmetry": "A1 (∥ c)", "relative_intensity": 5, "raman_active": true, "kinetic_energy": "O 85%", "motion": "stretches Te–O symmetrically"}, {"frequency_cm-1": 767, "symmetry": "A2", "relative_intensity": null, "raman_active": false, "kinetic_energy": "O 85%", "motion": "stretches Te–O symmetrically"}, {"frequency_cm-1": 780, "symmetry": "E (⊥ c)", "relative_intensity": 18, "raman_active": true, "kinetic_energy": "H 90%", "motion": "turns H₂O groups"}, {"frequency_cm-1": 782, "symmetry": "E (⊥ c)", "relative_intensity": 0, "raman_active": true, "kinetic_energy": "H 91%", "motion": "turns H₂O groups"}, {"frequency_cm-1": 900, "symmetry": "E (⊥ c)", "relative_intensity": 6, "raman_active": true, "kinetic_energy": "H 98%", "motion": "turns H₂O groups"}, {"frequency_cm-1": 903, "symmetry": "E (⊥ c)", "relative_intensity": 0, "raman_active": true, "kinetic_energy": "H 98%", "motion": "turns H₂O groups"}, {"frequency_cm-1": 970, "symmetry": "A1 (∥ c)", "relative_intensity": 4, "raman_active": true, "kinetic_energy": "H 96%", "motion": "turns H₂O groups"}, {"frequency_cm-1": 982, "symmetry": "A2", "relative_intensity": null, "raman_active": false, "kinetic_energy": "H 95%", "motion": "turns H₂O groups"}, {"frequency_cm-1": 1675, "symmetry": "E (⊥ c)", "relative_intensity": 0, "raman_active": true, "kinetic_energy": "H 93%", "motion": "bends H₂O groups"}, {"frequency_cm-1": 1676, "symmetry": "E (⊥ c)", "relative_intensity": 1, "raman_active": true, "kinetic_energy": "H 93%", "motion": "bends H₂O groups"}, {"frequency_cm-1": 1712, "symmetry": "A1 (∥ c)", "relative_intensity": 17, "raman_active": true, "kinetic_energy": "H 94%", "motion": "bends H₂O groups"}, {"frequency_cm-1": 1726, "symmetry": "A2", "relative_intensity": null, "raman_active": false, "kinetic_energy": "H 94%", "motion": "bends H₂O groups"}, {"frequency_cm-1": 3246, "symmetry": "E (⊥ c)", "relative_intensity": 99, "raman_active": true, "kinetic_energy": "H 94%", "motion": "stretches O–H"}, {"frequency_cm-1": 3249, "symmetry": "A1 (∥ c)", "relative_intensity": 24, "raman_active": true, "kinetic_energy": "H 93%", "motion": "stretches O–H"}, {"frequency_cm-1": 3251, "symmetry": "E (⊥ c)", "relative_intensity": 24, "raman_active": true, "kinetic_energy": "H 94%", "motion": "stretches O–H"}, {"frequency_cm-1": 3260, "symmetry": "A2", "relative_intensity": null, "raman_active": false, "kinetic_energy": "H 92%", "motion": "stretches O–H antisymmetrically"}, {"frequency_cm-1": 3375, "symmetry": "E (⊥ c)", "relative_intensity": 100, "raman_active": true, "kinetic_energy": "H 94%", "motion": "stretches O–H"}, {"frequency_cm-1": 3377, "symmetry": "E (⊥ c)", "relative_intensity": 37, "raman_active": true, "kinetic_energy": "H 94%", "motion": "stretches O–H"}, {"frequency_cm-1": 3392, "symmetry": "A1 (∥ c)", "relative_intensity": 60, "raman_active": true, "kinetic_energy": "H 95%", "motion": "stretches O–H"}, {"frequency_cm-1": 3420, "symmetry": "A2", "relative_intensity": null, "raman_active": false, "kinetic_energy": "H 96%", "motion": "stretches O–H symmetrically"}]}, "structure": {"cell": {"a": 6.518, "c": 8.863}, "sites": [["K", "2b", "1/3", "2/3", 0], ["Na", "2b", "1/3", "2/3", 0.4283], ["H", "6c", 0.0232, 0.4319, 0.707], ["H", "6c", 0.0565, 0.6829, 0.6971], ["Te", "2a", 0, 0, 0.4694], ["O", "6c", 0.0049, 0.5491, 0.2648], ["O", "6c", 0.0937, 0.2888, 0.5657]], "relaxed_in": "r²SCAN", "starting_structure": "a measured one from the Crystallography Open Database"}, "ground_state": {"method": "r²SCAN", "program": "dft", "energy_above_hull_meV_per_atom": 0, "magnetic_order": "none"}, "notes_on_the_results": {"notes": ["The second strongest line, at 3246 cm⁻¹, is 99% as strong as the strongest, so a small error could make them change places.", "The Born charges, as means over directions and each element's atoms, are 1.18 for K, 1.13 for Na, 0.64 for H, 2.40 for Te and −1.43 for O. A line's dipole needn't follow from the mean Born charges, since their principal values run from 0.26 to 1.31 for H and from −2.59 to −0.87 for O."]}, "run_times": {"this_property": ["r²SCAN DFPT Γ-point phonons, permittivity and Born charges with their ground state (30 atoms, 24 k-points, further k-points of its own for the field's response): 41 s on 16 vCPUs (Intel Xeon)."]}}